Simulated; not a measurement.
{"material": "amorphous Si₆₃Mg₂₄B₁₃ oxide", "nominal_atomic_percent": {"B": 4.82, "Mg": 8.91, "O": 62.89, "Si": 23.38}, "how_its_cells_were_made": "The learned potential PET-MAD-S 1.6 cooled 6 melts of about 99 atoms (starting temperature 4100 to 4500 K) at 110 to 120 K/ps, with its pressure corrected to DFT's, to 45% of their starting temperature, and then to 300 K in a few ps. VASP, in r²SCAN+rVV10 without spin, then relaxed each glass's atoms and volume at 0 K. Springs kept the hot anions from pairing. So fast a quench leaves more disorder than a real glass has, and the composition may really crystallise or unmix.", "caution": "Some of these results are doubtful; see the notes after them.", "cell": "Number 1 of 6. One cell's values scatter about the glass's.", "atoms_in_the_cell": {"B": 4, "Mg": 9, "O": 61, "Si": 23}, "structure": {"method": "A learned potential's quench, last relaxed in r²SCAN+rVV10 by our DFT code.", "cubic_cell_side_angstrom": 11.101, "positions_angstrom": {"B": [[6.75, 3.39, 2.3], [3.64, 0.62, 2.38], [5.73, 4.79, 0.57], [2.08, 4.47, 10.07]], "Mg": [[10.92, 9.21, 9.91], [0.81, 1.42, 2.65], [4.65, 9.26, 9.22], [6.46, 6.18, 9.17], [1.45, 0.26, 11.01], [9.36, 7.37, 8.23], [9.55, 4.38, 2.53], [8.48, 1.8, 3.4], [8.59, 4.52, 10.32]], "O": [[4.54, 4.58, 5.26], [7.19, 7.47, 1.9], [7.57, 9.65, 0.39], [7.85, 5.53, 3.52], [7.06, 4.55, 5.99], [6.45, 9.69, 9.08], [0.15, 0.23, 5.79], [5.69, 3.83, 1.56], [6.51, 3.34, 3.69], [8.29, 0.39, 9.79], [9.89, 1.13, 7.78], [6.6, 4.81, 10.65], [10.95, 0.07, 9.89], [9.06, 3.49, 4.34], [7.99, 3.08, 1.86], [2.84, 7.49, 0.3], [2.82, 9.64, 5.11], [0.26, 1.74, 0.86], [0.6, 7.43, 1.76], [8.35, 5.94, 9.02], [7.17, 0.64, 4.03], [0.24, 7.65, 8.77], [1.54, 5.7, 9.97], [5.21, 3.71, 7.75], [0.28, 2.82, 6.51], [2.62, 3.64, 7.35], [0.78, 10.24, 3.59], [4.61, 0.62, 3.18], [1.12, 9.48, 0.31], [1.54, 4.79, 5.33], [3.77, 1.82, 8.89], [9.84, 2.56, 9.95], [9.05, 8.97, 9.41], [5.15, 8.53, 0.62], [3.63, 6.98, 5.35], [9.37, 7.61, 6.34], [1.5, 0.95, 7.89], [4.3, 8.71, 7.15], [9.77, 7.39, 3.64], [2.93, 5.38, 3.29], [10.15, 4.29, 0.64], [2.64, 6.77, 7.8], [1.3, 3.4, 10.4], [4.81, 7.26, 9.59], [2.67, 8.9, 2.5], [3.42, 4.28, 9.74], [1.16, 7.71, 4.31], [3.82, 0.11, 6.96], [0.52, 5.23, 7.66], [4.8, 5.81, 0.75], [5.4, 6.46, 3.56], [0.23, 5.35, 3.21], [1.53, 3.03, 3.28], [6.14, 9.73, 2.64], [2.61, 0.67, 1.66], [9.43, 9.73, 4.68], [3.04, 10.51, 9.46], [5.3, 6.19, 7.21], [10.18, 0.93, 3.47], [5.38, 10.11, 5.12], [7.44, 7.93, 4.52]], "Si": [[1.82, 8.36, 1.19], [1.6, 4.51, 3.74], [10.57, 10.81, 4.43], [3.0, 0.53, 8.3], [9.73, 0.99, 9.39], [3.77, 3.36, 8.45], [0.16, 6.99, 3.24], [4.4, 7.19, 0.04], [9.03, 8.15, 4.93], [1.9, 9.1, 3.92], [0.18, 1.28, 7.0], [7.64, 4.19, 4.51], [4.11, 5.83, 4.29], [7.81, 9.91, 9.86], [5.97, 10.82, 3.79], [10.95, 3.03, 0.01], [1.22, 6.42, 8.55], [5.54, 4.7, 6.52], [4.1, 9.93, 6.05], [6.95, 6.9, 3.39], [1.21, 4.11, 6.73], [3.93, 7.12, 6.94], [6.56, 8.88, 1.35]]}}, "density": {"method": "The volume that VASP's r²SCAN+rVV10 gave after the learned potential's quench.", "known_error": "It was 4% from the measured density (root mean square) in 45 oxide glasses and dense films.", "g_per_cm3": 2.29}, "thermal_conductivity": {"method": "Calculated by the harmonic theory of Allen and Feldman, in r²SCAN+rVV10 without spin, by our plane-wave PAW DFT code. That relaxed the cell's atoms again at its volume, to 0.003 eV/Å, and found its force constants by perturbation theory, at 500 eV and Γ. They were interpolated to 4×4×4 wavevectors, with the long-ranged forces of the Born charges. A mode's diffusivity sums its couplings to the others by the heat flux, and we gave that sum's delta function a Gaussian's standard deviation of 1.5 meV, which is four spacings of the lower half of the modes. The modes have Bose–Einstein statistics, and the structure is frozen at every temperature. Anharmonicity, the long free paths of sound waves, any electrons' heat and a film's interfaces are left out.", "known_error": "It usually reads low, and it failed its check on films. For about 55 bulk oxide glasses at room temperature, it gave a median 0.8 of the measured value, and 0.65 to 1.1 for eight in ten. About a quarter of those were measured as diffusivities, which we multiplied by our own heat capacities. For 19 oxide and nitride films the median was 0.8 too, but that range was 0.5 to 1.6, and it predicted the changes between one laboratory's films no better than assuming none. In–Zn and In–Ga–Zn oxides read 0.45 to 0.75, and no oxide of Hf or Zr could be checked. Other temperatures are nearly unchecked, and the cold values can be much lower still, as Si₃N₄'s was at 100 K.", "at_300_k_w_per_m_k": 0.856, "along_x_y_and_z_at_300_k_w_per_m_k": [0.862, 0.898, 0.807], "by_temperature_w_per_m_k": {"100 K": 0.445, "150 K": 0.611, "200 K": 0.722, "250 K": 0.799, "300 K": 0.856, "400 K": 0.931, "500 K": 0.977, "600 K": 1.01}}, "dielectric_response": {"method": "Perturbation theory in r²SCAN+rVV10 by our DFT code, on a shifted 2×2×2 mesh, with the ions' part from the harmonic modes at Γ. One soft mode can dominate that part in a cell.", "known_error": "These weren't themselves checked against measurements. In 356 oxide cells both constants were a median 2% above those of a method in VASP, whose static constant erred by about 25% against measured oxides. That one was 1.6 to 1.8 times too high for five of nine films with much La or Zr, and only 0.4 to 0.6 of the four highest measured constants, those of Nb₂O₅, SrTa₂O₆, LaLuO₃ and a bismuth borate.", "electronic_dielectric_constant": 2.25, "static_dielectric_constant": 4.78, "mean_born_charges_e": {"B": 1.98, "Mg": 1.98, "O": -1.6, "Si": 3.12}}, "notes_on_the_results": {"caution": ["In this cell, as last relaxed in r²SCAN+rVV10 by our DFT code, boron has only two neighbours within 2 Å at 1 of 4 sites. The learned potential's fast quench often leaves such atoms, which a real glass needn't have. In r²SCAN+rVV10, cells with them typically have a harmonic mode at 1,800 to 2,100 cm⁻¹, which cells without them lack."]}, "run_times": ["r²SCAN+rVV10 relaxation, perturbation theory with a field and Allen–Feldman sums in our DFT code (97 atoms): 408 s on 16 vCPUs (AMD EPYC)."]}